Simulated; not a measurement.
{"formula": "La12Pd5Sn", "space_group": "Immm", "property": "electric field gradients and quadrupole couplings", "method": {"name": "r²SCAN", "program": "our DFT code", "known_error": "In our tests on 74 crystals, 83 quadrupole couplings of various elements lay typically 10% from the measured ones, and within 25% four times in five, though small ones can be far off."}, "notes": ["The gradients are for atoms at rest. Vzz is the tensor's principal value of largest size. A coupling is the size of eQVzz/h, for the isotope's tabulated quadrupole moment Q (Stone, IAEA, INDC(NDS)-0833, 2021). A site's number counts its element's sites in the structure's order.", "Spin–orbit coupling is left out, which can move the gradients at and beside Sn. In our tests it moved some heavy elements' by next to nothing, and Bi's in Bi₂Se₃ by over half."], "caution": "Some of these results are doubtful; see the notes after them.", "structure": {"cell": {"a": 9.894, "b": 10.37, "c": 10.841}, "sites": [["La", "8l", 0, 0.186, 0.2112], ["La", "8m", 0.3031, 0, 0.3266], ["La", "8n", 0.297, 0.1792, 0], ["Pd", "2a", 0, 0, 0], ["Pd", "4g", 0, 0.358, 0], ["Pd", "4j", 0.5, 0, 0.1325], ["Sn", "2c", 0.5, 0.5, 0]], "relaxed_in": "r²SCAN", "starting_structure": "a calculated one from the Alexandria database"}, "values": {"sites": {"La1": {"Vzz_1e21_V_per_m2": 8.12, "asymmetry": 0.99, "isotope": "139La", "quadrupole_coupling_size_MHz": 40.5, "highest_NQR_line_MHz": 7.76}, "La2": {"Vzz_1e21_V_per_m2": -4.49, "asymmetry": 0.18, "Vzz_axis": "towards a neighbouring Pd", "isotope": "139La", "quadrupole_coupling_size_MHz": 22.3, "highest_NQR_line_MHz": 4.77}, "La3": {"Vzz_1e21_V_per_m2": -7.47, "asymmetry": 0.21, "Vzz_axis": "at 30° to its shortest bond (to Pd)", "isotope": "139La", "quadrupole_coupling_size_MHz": 37.2, "highest_NQR_line_MHz": 7.94}, "Pd1": {"Vzz_1e21_V_per_m2": -13.8, "asymmetry": 0.07, "isotope": "105Pd", "quadrupole_coupling_size_MHz": 221, "highest_NQR_line_MHz": 66.1}, "Pd2": {"Vzz_1e21_V_per_m2": 11.0, "asymmetry": 0.79, "isotope": "105Pd", "quadrupole_coupling_size_MHz": 176, "highest_NQR_line_MHz": 48.1}, "Pd3": {"Vzz_1e21_V_per_m2": -14.1, "asymmetry": 0.49, "isotope": "105Pd", "quadrupole_coupling_size_MHz": 224, "highest_NQR_line_MHz": 64.5}, "Sn": {"Vzz_1e21_V_per_m2": 5.67, "asymmetry": 0.82}}}, "ground_state": {"method": "r²SCAN", "program": "our DFT code", "energy_above_hull_meV_per_atom": 32, "magnetic_order": "none"}, "notes_on_the_results": {"notes": ["The gradient at Pd1, Pd2 and Pd3 is what is left of large parts that cancel. In our repeats of gradients over 0.3 × 10²¹ V/m² that passed our other checks, our DFT code's and VASP's sizes differed by over a quarter at 3 of 36 sites of Pd and 12 of 55 of Pt.", "At Pd1, Pd2, Pd3 and Sn, a coarser mesh of k-points may change the gradient by up to a quarter, or by 0.04 × 10²¹ V/m² where it is small.", "Where the asymmetry is near 1, Vzz's sign and axis say little."]}, "run_times": {"this_property": ["Our DFT code, r²SCAN single point with electric field gradients, 2 runs (18 atoms): 16 s (192 k-points) and 58 s (7×7×7 k-mesh) on 16 vCPUs."]}}